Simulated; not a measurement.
{"formula": "BaYAuSe2S", "space_group": "Cmcm", "property": "electronic permittivity and Born charges", "method": {"name": "HSE06 perturbation theory, with the ions held, on the structure from r²SCAN+rVV10", "program": "dft", "known_error": "In our tests of HSE06 on 19 crystals without moments, the electronic permittivity was typically 2% from the measured one, and at worst 35% too low."}, "notes": ["The indices and the reflectance, at normal incidence, hold well below the gap and above the vibrations, and the polarisability is by Clausius and Mossotti's relation. A single permittivity is a mean over directions, and the single index and the reflectance follow from the mean electronic permittivity. The principal indices are listed lowest first, and the birefringence is their spread.", "Tensors have x along a and y in the plane of a and b, and a Born tensor is that of the atom at its site's listed position, with a row for each direction of the field.", "The structure's stability wasn't tested in HSE06.", "The values leave out spin–orbit coupling.", "The remaining notes are on the crystal's structure and ground state.", "The gap in r²SCAN+rVV10 is typically 20 to 30% too narrow, by our tests."], "caution": "Some of these results are doubtful; see the notes after them.", "values": {"electronic_permittivity": 6.79, "refractive_index": 2.61, "principal_refractive_indices": [2.516, 2.644, 2.654], "birefringence": 0.138, "reflectance_below_the_gap": 0.198, "electronic_polarisability_Å3_per_formula_unit": 23.9, "electronic_permittivity_tensor": [[7.04, 0, 0], [0, 6.33, 0], [0, 0, 6.99]], "born_charges_e": [{"site": "Ba", "mean": 3.01, "tensor": [[2.59, 0, 0], [0, 3.63, 0], [0, 0, 2.82]]}, {"site": "Y", "mean": 3.71, "tensor": [[4.3, 0, 0], [0, 2.45, 0.46], [0, 0.39, 4.38]]}, {"site": "Au", "mean": 0.65, "tensor": [[0.8, 0, 0], [0, 0.6, 0], [0, 0, 0.55]]}, {"site": "Se", "mean": -2.38, "tensor": [[-2.54, 0, 0], [0, -2.25, 0.13], [0, 0.2, -2.34]]}, {"site": "S", "mean": -2.61, "tensor": [[-2.62, 0, 0], [0, -2.17, 0], [0, 0, -3.06]]}]}, "structure": {"cell": {"a": 4.178, "b": 13.93, "c": 10.431}, "sites": [["Ba", "4c", 0, 0.2577, 0.25], ["Y", "4a", 0, 0, 0], ["Au", "4c", 0, 0.5316, 0.25], ["Se", "8f", 0, 0.3593, 0.5491], ["S", "4c", 0, 0.9264, 0.25]], "relaxed_in": "r²SCAN+rVV10", "starting_structure": "a calculated one from the Open Quantum Materials Database"}, "ground_state": {"method": "r²SCAN+rVV10", "program": "dft", "energy_above_hull_meV_per_atom": 28, "magnetic_order": "none"}, "notes_on_the_results": {"notes": ["Those differ slightly, which adds to the error of any difference between the runs, and can by itself fail a check.", "The field's k-mesh was a little too coarse. So HSE06's response is corrected by two thirds of the change that r²SCAN shows from that mesh to a converged one, since HSE06's electronic permittivity changed by about that share in our tests. Uncorrected, the mean electronic permittivity is 6.63.", "Where the gap without exact exchange is narrow or closed, as it is here, HSE06's electronic permittivity can be far off."]}, "run_times": {"this_property": ["HSE06 single point (12 atoms, 20 k-points): 18 s on 16 vCPUs (Intel Xeon).", "HSE06 DFPT permittivity and Born charges with their ground state (12 atoms, 20 k-points): 21 min on 16 vCPUs (Intel Xeon).", "r²SCAN DFPT permittivity and Born charges with their ground state (12 atoms, 20 k-points): 5.6 min on 4 vCPUs (Intel Xeon).", "r²SCAN DFPT permittivity and Born charges with their ground state (12 atoms, 81 k-points, further k-points of its own for the field's response): 72 s on 16 vCPUs (Intel Xeon).", "Together these used 6.3 vCPU-hours."]}}